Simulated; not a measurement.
{"formula": "BaZn(SeO4)2", "space_group": "R-3", "property": "Seebeck coefficient against doping and temperature", "of": {"carriers": "holes"}, "method": {"name": "Boltzmann equation at a constant relaxation time, on HSE06's bands with spin–orbit coupling, as our own script fitted them to its levels and r²SCAN's", "program": "The DFT code and BoltzTraP2 26.3.1", "known_error": "In our only tests with gaps over 1 eV in r²SCAN, on three oxides and TiCoSb, whose gaps reach 2.2 eV, it fell short of all 14 measured coefficients, typically by a third."}, "notes": ["BoltzTraP2 interpolated the bands from 134 k-points that symmetry leaves distinct, and misses further points near the edges by about 1 meV.", "Each mass is that of one parabolic band with as many holes and the same conductivity or Seebeck coefficient.", "The values without an axis are for grains of all orientations side by side.", "While one sign of carrier conducts, the coefficient depends on how the relaxation time changes with energy, and not on its length. The second set of values has scattering in proportion to the density of states, which in doped crystals missed measurements by more, nearly always falling short, and sometimes had the wrong sign.", "Doping only moves the Fermi level in the static crystal's bands, which is crude at 10²¹ per cm³. Phonon drag and polarons are left out, and whether the crystal can be so doped or so heated isn't calculated.", "The remaining notes are on the crystal's structure and ground state.", "The gap in r²SCAN is typically 20 to 30% too narrow, by our tests."], "caution": "Some of these results are doubtful; see the notes after them.", "structure": {"cell": {"a": 5.031, "c": 22.607}, "sites": [["Ba", "3a", 0, 0, 0], ["Zn", "3b", 0, 0, 0.5], ["Se", "6c", 0, 0, 0.2415], ["O", "6c", 0, 0, 0.3146], ["O", "18f", 0.013, 0.3567, 0.8882]], "relaxed_in": "r²SCAN", "starting_structure": "a calculated one from the Alexandria database"}, "values": {"net_doping_per_cm3": [1e+18, 1e+19, 1e+20, 1e+21], "seebeck_coefficient_microvolt_per_K": {"300 K": [756, 558, 366, 194], "600 K": [849, 650, 452, 256], "900 K": [883, 685, 486, 288]}, "seebeck_coefficient_with_scattering_by_density_of_states_microvolt_per_K": {"300 K": [599, 402, 213, 69], "600 K": [752, 554, 357, 174], "900 K": [822, 623, 426, 233]}, "seebeck_coefficient_by_axis_microvolt_per_K": {"a": {"300 K": [763, 566, 372, 197], "600 K": [847, 649, 451, 254], "900 K": [881, 683, 484, 286]}, "c": {"300 K": [741, 543, 351, 186], "600 K": [852, 653, 456, 262], "900 K": [887, 689, 490, 292]}}, "conductivity_over_relaxation_time_1e18_per_ohm_m_s": {"300 K": [0.0068, 0.068, 0.66, 5.7], "600 K": [0.0041, 0.041, 0.41, 3.8], "900 K": [0.003, 0.03, 0.3, 2.9]}, "conductivity_over_relaxation_time_by_axis_1e18_per_ohm_m_s": {"a": {"300 K": [0.007, 0.07, 0.68, 6.1], "600 K": [0.0043, 0.043, 0.42, 4.0], "900 K": [0.0031, 0.031, 0.31, 3.0]}, "c": {"300 K": [0.0065, 0.065, 0.63, 5.1], "600 K": [0.0038, 0.038, 0.37, 3.5], "900 K": [0.0028, 0.028, 0.28, 2.7]}}, "fermi_level_below_the_valence_band_top_eV": {"300 K": [-0.14, -0.08, -0.02, 0.04], "600 K": [-0.38, -0.26, -0.14, -0.02], "900 K": [-0.63, -0.46, -0.28, -0.09]}, "conductivity_mass_in_electron_masses": {"300 K": [4.1, 4.1, 4.2, 4.9], "600 K": [6.9, 6.9, 6.9, 7.3], "900 K": [9.3, 9.3, 9.3, 9.7]}, "seebeck_mass_in_electron_masses": {"300 K": [7.7, 7.7, 8.0, 9.1], "600 K": [7.8, 7.8, 7.8, 7.7], "900 K": [6.8, 6.8, 6.8, 6.7]}, "highest_power_factor_over_relaxation_time_1e10_W_per_m_K2_s": {"300 K": 22, "600 K": 25, "900 K": 24}, "doping_at_that_power_factor_per_cm3": {"300 K": 1e+21, "600 K": 1e+21, "900 K": 1e+21}, "seebeck_coefficient_at_that_power_factor_microvolt_per_K": {"300 K": 194, "600 K": 256, "900 K": 288}, "gap_of_these_bands_eV": 5.35}, "ground_state": {"method": "r²SCAN", "program": "dft", "energy_above_hull_meV_per_atom": 23, "magnetic_order": "none"}, "notes_on_the_results": {"notes": ["The bands are r²SCAN's, corrected by a fit to HSE06's own levels at 39 k-points. Near the edges the fit misses a point that is left out of it by about 4 meV, on average.", "The bands have a gap of 5.35 eV, against a gap of 4.02 eV in r²SCAN with spin–orbit coupling.", "Within 0.3 eV of their top, the valence bands have maxima at the zone-boundary point k = (0, 0, 1.5) (one valley), at the zone-boundary point k = (0, 0, 1.5) (one valley, 0.03 eV lower), at the zone-boundary point k = (0.5, 0, 0.5) (one valley, 0.07 eV lower), at a point near k = (0.58, −0.3, 1.27) (6 valleys, 0.25 eV lower) and further off at other points. Here k is in the reciprocal axes of the conventional cell. Valleys with a barrier of under 15 meV between them count as one.", "The highest power factor is sought among the dopings of 10¹⁷ to 10²¹ per cm³ that give the coefficient the carriers' own sign, and leave the Fermi level within 0.5 eV of the gap. At 300, 600 and 900 K it is still rising at one of those limits."]}, "run_times": {"this_property": ["r²SCAN+SOC single point with band energies, 6 runs (12 atoms, 64 k-points): from 5 s (bands at 5 k-points) to 33 s (bands at 110 k-points) on 16 vCPUs, summing to 84 s.", "Gaussian-process model of a hybrid's correction to the bands, 3 runs: 1 to 2 s each on 4 vCPUs (AMD EPYC), summing to 4 s.", "HSE06+SOC single point with band energies, 2 runs (12 atoms, 25 k-points, light settings): 54 s (bands at 15 k-points) and 71 s (bands at 19 k-points) on 16 vCPUs (AMD EPYC).", "BoltzTraP2, band interpolation and Boltzmann transport (12 atoms, 11 bands, 134 irreducible k-points): 8 s on 4 vCPUs (AMD EPYC).", "BoltzTraP2, band interpolation and search for valleys (12 atoms, 11 bands, 134 irreducible k-points): 4 s on 4 vCPUs (AMD EPYC).", "Together these used 57 vCPU-minutes."]}}